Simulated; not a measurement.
{"formula": "AgFeF5", "space_group": "C2/c", "property": "relaxed structure and formation energy", "method": {"name": "r²SCAN+U (U = 2.5 eV on Fe)", "program": "dft", "known_error": "On oxides and halides with a U in our tests, it missed measured formation enthalpies by 0.03 eV per atom and volumes by 1% on average. Its competing phases and elements may have used any of our builds. Put on one zero, their energies agreed within 0.13 meV per atom in nine of ten, but about one magnetic run in fifty ended in another state."}, "notes": ["A learned potential took the relaxation's first steps, and DFT finished it. No distortion of lower symmetry was looked for, except any that an order of spins or orbitals brings, so the crystal may be unstable against one.", "The hull is built from a list of measured and predicted phases of these elements, in the same method. Most of those were relaxed by a learned potential and then loosely by DFT, which in a few left the potential's cell as it was.", "The energies of the metals with a U, and of O₂, F₂ and Cl₂, each have a shift that is fitted to measured formation enthalpies.", "In our tests on fluorides of Cr and Co, the method favoured the metal's higher valence by about 0.2 eV per metal atom, which bears on the energy above the hull.", "A label such as F1 counts that element's sites, in the structure's order.", "The formation energy is relative to fcc Ag, Fe's fitted energy and F₂'s fitted energy.", "r²SCAN+U can choose the wrong magnetic order, or give one to a crystal that really has none."], "caution": "Some of these results are doubtful; see the notes after them.", "structure": {"cell": {"a": 6.214, "b": 8.904, "c": 7.396, "beta": 100.06}, "sites": [["Ag", "4e", 0, 0.3774, 0.25], ["Fe", "4a", 0, 0, 0], ["F", "4e", 0, 0.9284, 0.25], ["F", "8f", 0.0548, 0.2003, 0.436], ["F", "8f", 0.1877, 0.4685, 0.9343]], "relaxed_in": "r²SCAN+U (U = 2.5 eV on Fe)", "before_relaxation": {"source": "a calculated one from the Alexandria database", "space_group": "C2/c", "cell": {"a": 6.368, "b": 9.237, "c": 7.551, "beta": 102.44}, "sites": [["Ag", "4e", 0, 0.3681, 0.25], ["Fe", "4a", 0, 0, 0], ["F", "4e", 0, 0.9372, 0.25], ["F", "8f", 0.0452, 0.1991, 0.4444], ["F", "8f", 0.1878, 0.476, 0.9297]]}}, "values": {"formation_energy_eV_per_atom": -2.01, "energy_above_hull_meV_per_atom": 73, "band_gap_eV": 1.07, "gap_is_direct": false, "least_direct_gap_eV": 1.32, "density_g_per_cm3": 4.26, "volume_Å3_per_atom": 14.39, "magnetic_order": "ferrimagnetic", "kind_of_order_is_decided_in_this_method": true, "net_moment_μB_per_formula_unit": 4.0, "dimensions_of_bonding": 3, "is_polar": false, "nearest_neighbours_Å": {"Fe–F": 1.89, "Ag–F": 2.08}, "neighbours": {"Ag": "6 F (2 at 2.08, 2 at 2.13 and 2 at 2.90 Å) [2 more F at 3.14 Å]", "Fe": "6 F (2 at 1.89, 2 at 1.94 and 2 at 1.96 Å) [FeF₆ octahedron]", "F1": "2 Fe at 1.96 Å (142° apart)", "F2": "1 Fe at 1.89 Å and 1 Ag at 2.08 Å (Fe–F–Ag 150°)", "F3": "1 Fe at 1.94 Å and 2 Ag at 2.13 and 2.90 Å"}, "shortest_distances_of_other_pairs_Å": {"Ag–Fe": 3.5, "Fe–Fe": 3.7}, "lowest_mixture_of_other_formulas": [{"formula": "FeF3", "space_group": "R-3c", "share_of_atoms": 0.571, "formation_energy_eV_per_atom": -2.638, "structure_is_from": "the Materials Project"}, {"formula": "AgF2", "space_group": "Pbca", "share_of_atoms": 0.429, "formation_energy_eV_per_atom": -1.342, "structure_is_from": "the Materials Project"}], "energy_above_that_mixture_meV_per_atom": 73}, "notes_on_the_results": {"notes": ["Through its 6 F, Ag shares edges with 2 Ag, and corners with 6 Fe. Through its 6 F, Fe shares corners with 6 Ag and 2 Fe (Fe–F–Fe 142°).", "Another structure of this formula, one built by analogy with a form of AgCoF₅, in space group C2/c too but with its atoms arranged differently, lies 54 meV per atom below the crystal. That structure has a formation energy of −2.063 eV per atom and 14.3 Å³ per atom, and is listed with 14 atoms in its primitive cell. On its own mesh of k-points, that structure's gap is 1.2 eV in r²SCAN+U (a full calculation may find another magnetic order, and a gap that differs by about 1 eV).", "Occupations of the d shells' natural orbitals, out of 1 for each spin, with U = 2.5 eV on Fe: Fe, majority 0.99 × 4, 0.97 and minority 0.22, 0.19, 0.09, 0.08 × 2.", "The band gap runs from the top of the valence bands at Γ in the minority spin to the bottom of the conduction bands at a point near k = (0.05, 1, −0.4) in the other. The least direct gap within one spin lies at the zone-boundary point k = (0.5, 0.5, 0). Here k is in the reciprocal axes of the conventional cell.", "The crystal has moments on Ag, which has no U, and in our tests on such compounds the gap in r²SCAN+U was typically a third of HSE06's."]}, "run_times": {"relaxation_and_ground_state": ["The learned potential PET-OMat, first guess at the structure, which DFT may not use (14 atoms): 13 s on 4 vCPUs (AMD EPYC).", "r²SCAN+U single point, 9 runs (14 atoms): from 10 s (96 k-points, light settings) to 25 s (96 k-points, spin-polarised, light settings) on 4 vCPUs (AMD EPYC), summing to 2.8 min.", "r²SCAN+U single point, 21 runs (spin-polarised): from 9 s (14 atoms, 100 k-points, light settings) to 35 s (56 atoms, 24 k-points, light settings) on 16 vCPUs (AMD EPYC), summing to 6.6 min.", "r²SCAN+U search for the lowest filling of the orbitals (14 atoms, 12 k-points, spin-polarised, light settings): 16 s on 4 vCPUs (AMD EPYC).", "r²SCAN+U relaxation, 2 runs (14 atoms, spin-polarised): 11 s (45 k-points, 7 steps) and 15 s (96 k-points, 6 steps) on 16 vCPUs (AMD EPYC).", "r²SCAN+U single point (14 atoms, 45 k-points, spin-polarised): 62 s on 4 vCPUs (AMD EPYC).", "r²SCAN+U single point with band energies, 3 runs (14 atoms, 216 k-points, spin-polarised): from 14 s (bands at 10 k-points) to 19 s (bands at 48 k-points) on 16 vCPUs (AMD EPYC), summing to 49 s.", "Together these used 2.4 vCPU-hours."]}}